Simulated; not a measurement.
{"property": "XPS core-level shifts at a defect", "host": "4H-SiC", "formula": "SiC", "space_group": "P6_3mc", "defect": "a vacancy of C next to a vacancy of Si", "symbol": "v_C–v_Si(-2)", "charge": -2, "series": ["Core-level shifts of the host's atoms around native defects in 4H-SiC"], "method": "Every value is calculated by DFT, and not measured, in the plane-wave PAW program VASP 6.6.1. The cell has 160 sites, on a lattice from r²SCAN in our DFT code, with one mean-value k-point, a cutoff of 410 eV and the PAW files C and Si_GW. The start is the lowest state of this charge in an earlier search of many sites, shapes and spins, in r²SCAN and HSE06. Its relaxation is in the meta-GGA r²SCAN, as a closed shell. That state's bonds, charges and core levels are used to choose at most three atoms, within 5.5 Å of the defect. On that structure, r²SCAN, the screened hybrid HSE06 and the GGA PBEsol give each one's binding energy as the difference of two total energies (ΔSCF), without and with a whole core hole. Its electron leaves the cell, the valence electrons relax, and the atoms and the other core electrons are held. The hole has no spin, and there is no spin–orbit coupling. Such an energy holds a constant of the PAW file, so only its shift is given, from a reference in the same supercell. Our own code aligns each cell with the perfect one by its far atoms' core levels, and takes out the potential of a charged defect's images, as Kumagai and Oba's point charges (Phys. Rev. B 89, 195205) in the crystal's calculated static permittivity. Bader charges are from critic2, with the smooth valence density summed in the whole density's basins, so they can differ from all-electron ones. The warm-ups start from neutral atoms' density, which in a charged cell draws a harmless warning from VASP's mixer (BRMIX).", "definitions": "A positive shift is to a higher binding energy. It's that between two peaks of one sample, with one Fermi level, in the limit of few defects. A defect that moves the Fermi level also moves all the peaks together, which isn't counted. A charged defect's own potential is counted, with no screening by free carriers or by a nearby defect of the other sign. The initial-state part is from the Kohn–Sham core level in the ground state, and the screening part is the rest, which is negative where the electrons screen the hole better than at the reference. The final state is the one that an SCF with a closed shell reached, and there are no satellites, widths or intensities. Few atoms lie beside a dilute defect, so a shift doesn't show that its peak could be seen. A small v is a vacancy.", "lab_check": "This method missed its lab check, whose mark was a mean miss of 25%. On 36 shifts of a host's atom with one or two known bonds changed, r²SCAN's mean miss was 0.63 eV, or 56% of the measured shifts' mean size (59% in HSE06 and 52% in PBEsol). Of the 34 that were measured at 0.3 eV or more, it gave 33 the right sign and 1 almost no shift, but it gave the smaller shift of Si–H in silicon the wrong sign. All are lines of O, C, Si, Ge or As, so no metal's line was checked, and none was measured at a lone defect in a bulk crystal. They are of the same bond at a surface, at an interface or in a film, where its strain, screening and charge differ. Our shift was too large in 13 of the 14 where our defect was charged (mostly O–H), and too small in 15 of the 22 where it was neutral. On 6 shifts between two forms of a guest, mostly in heavily doped or implanted samples, r²SCAN's mean miss was 2.55 eV (89%), with every sign right. Most of that miss is from two shifts in SiO₂ between forms of opposite charge, which it made about 2.5 times too large.", "known_error": "In our tests in r²SCAN, a cell about twice as large moved 35 shifts at 16 charged defects by a mean 0.02 eV (1.5% of their mean size) and at most 0.08, and 12 shifts at 6 neutral ones by a mean 0.04 eV (6%) and at most 0.15, at a deep defect in silicon. A cutoff of 600 eV with harder PAW files for the light elements moved 20 shifts by a mean 0.01 eV (0.7%). Like atoms' core levels in the perfect cells differ by up to 0.04 eV, and mostly by under 0.01, so a shift of under 0.1 eV means little. Searching 61 defects again, with three times the random moves, found a lower state at 7 of their 183 stable charges (4%).", "notes": ["Any electrons in the empty site are counted in its neighbours' Bader charges, and can be shared out unevenly among like atoms, so only their sum is reliable.", "In our tests on a few gas molecules, the frozen core of this PAW file for Si made Si 2p shifts about 10% larger than all-electron ΔSCF's in PySCF with bonds to F or Cl, and about 20% with bonds to O."], "lines": [{"line": "Si 2p", "atom": "Si1", "which": "the Si whose bonds the defect changes most, or one of several such, which is on or near a site of its own, 1.9 Å from the nearest part of the defect", "neighbours_in_r²SCAN": "3 C at 1.88 Å", "Bader_charge_in_r²SCAN_e": 2.13, "against": "the line of Si on the same kind of site in the perfect crystal", "note": "With the hole the far atoms feel only part of the charge that they do of a hole in the perfect crystal (51% in r²SCAN and 53% in PBEsol). So some charge may have fallen towards that hole, or another final state may lie close by, and this shift is less sure.", "shift_eV": {"r²SCAN": -0.62, "HSE06": -0.45, "PBEsol": -0.61}, "shift_from_the_mean_line_of_all_its_sites_eV": {"r²SCAN": -0.64, "HSE06": -0.47, "PBEsol": -0.63}, "agreement_between_methods": "The three methods agree on the sign. They span 0.17 eV, or 30% of their mean size.", "parts_in_r²SCAN_eV": {"initial_state": 0.04, "screening": -0.66}, "alignment_and_images_included_in_r²SCAN_eV": -0.81, "reference_sites_in_r²SCAN": [{"is_this_atom's": true, "share": 0.5, "neighbours": "4 C at 1.88 to 1.89 Å", "Bader_charge_e": 2.74, "shift_from_the_mean_eV": -0.02}, {"share": 0.5, "neighbours": "4 C at 1.89 to 1.90 Å", "Bader_charge_e": 2.73, "shift_from_the_mean_eV": 0.02}]}, {"line": "C 1s", "atom": "C6", "which": "the C whose bonds the defect changes most, or one of several such, which is on or near a site of its own, 2.1 Å from the nearest part of the defect", "neighbours_in_r²SCAN": "3 Si at 1.77 to 1.79 Å", "Bader_charge_in_r²SCAN_e": -2.62, "against": "the line of C on the same kind of site in the perfect crystal", "shift_eV": {"r²SCAN": -2.62, "HSE06": -2.68, "PBEsol": -2.46}, "shift_from_the_mean_line_of_all_its_sites_eV": {"r²SCAN": -2.65, "HSE06": -2.7, "PBEsol": -2.49}, "agreement_between_methods": "The three methods agree on the sign. They span 0.22 eV, or 9% of their mean size.", "parts_in_r²SCAN_eV": {"initial_state": -2.35, "screening": -0.27}, "alignment_and_images_included_in_r²SCAN_eV": -0.81, "reference_sites_in_r²SCAN": [{"is_this_atom's": true, "share": 0.5, "neighbours": "4 Si at 1.88 to 1.90 Å", "Bader_charge_e": -2.73, "shift_from_the_mean_eV": -0.03}, {"share": 0.5, "neighbours": "4 Si at 1.89 Å", "Bader_charge_e": -2.73, "shift_from_the_mean_eV": 0.03}]}, {"line": "Si 2p", "atom": "Si14", "which": "of the Si at and around the defect, the one with the largest initial-state shift, which is on or near a site of its own, 3.0 Å from the nearest part of the defect", "neighbours_in_r²SCAN": "4 C at 1.78 to 1.91 Å", "Bader_charge_in_r²SCAN_e": 2.74, "against": "the line of Si on the same kind of site in the perfect crystal", "shift_eV": {"r²SCAN": -1.27, "HSE06": -1.28, "PBEsol": -1.22}, "shift_from_the_mean_line_of_all_its_sites_eV": {"r²SCAN": -1.25, "HSE06": -1.26, "PBEsol": -1.2}, "agreement_between_methods": "The three methods agree on the sign. They span 0.06 eV, or 5% of their mean size.", "parts_in_r²SCAN_eV": {"initial_state": -1.24, "screening": -0.03}, "alignment_and_images_included_in_r²SCAN_eV": -0.79, "reference_sites_in_r²SCAN": [{"share": 0.5, "neighbours": "4 C at 1.88 to 1.89 Å", "Bader_charge_e": 2.74, "shift_from_the_mean_eV": -0.02}, {"is_this_atom's": true, "share": 0.5, "neighbours": "4 C at 1.89 to 1.90 Å", "Bader_charge_e": 2.73, "shift_from_the_mean_eV": 0.02}]}], "structure_in_r²SCAN": {"shape": "A 4-fold site of Si is empty. A 4-fold site of C is empty. The two empty sites are 1.88 Å apart. The empty site of Si is of kind 1 of 2, which has 4 C at 1.88 to 1.89 Å in the perfect crystal. The empty site of C is of kind 1 of 2, which has 4 Si at 1.88 to 1.90 Å in the perfect crystal.", "largest_force_eV_per_Å": 0.02, "triplet_above_the_closed_shell_at_this_structure_and_k_point_eV": 0.89, "nearest_and_most_shifted_atoms": {"columns": "atom, x, y and z (Å from the defect's middle), Bader charge (e), and initial-state shift (eV; C 1s and Si 2p) from its own site in the perfect crystal, or for one of the defect's own atoms from its reference", "rows": ["Si1 -1.524 -1.766 0.294 +2.13 +0.04", "Si2 1.537 -1.773 0.305 +2.15 +0.01", "Si3 -0.006 -0.884 -2.198 +2.12 -0.02", "C4 0.000 0.885 2.342 -2.61 -2.23", "C5 -1.678 1.849 -0.373 -2.60 -2.26", "C6 1.681 1.849 -0.374 -2.62 -2.35", "Si7 -1.527 3.502 0.297 +2.74 -1.17", "Si8 1.533 3.500 0.296 +2.75 -1.21", "Si9 0.000 2.621 2.803 +2.73 -1.17", "Si10 1.498 0.039 2.810 +2.74 -1.14", "Si11 -1.498 0.039 2.810 +2.74 -1.13", "Si12 3.037 0.926 0.301 +2.75 -1.20", "Si13 -3.038 0.923 0.302 +2.75 -1.16", "Si14 1.551 1.780 -2.147 +2.74 -1.24", "C15 -1.517 -1.762 2.175 -2.71 -0.40", "Si16 -1.550 1.781 -2.149 +2.74 -1.20"]}, "primitive_cell_Å": ["3.0779 0.0000 0.0000", "-1.5390 2.6655 0.0000", "0.0000 0.0000 10.0772"], "supercell_matrix": [[0, 4, 0], [2, -1, -1], [-5, -2, 0]], "nearest_image_Å": 12.3}, "run_times": ["r²SCAN relaxation in VASP, with core levels and a triplet's single point (158 atoms): 431 s on 16 vCPUs (Intel Xeon).", "r²SCAN relaxation of the perfect cell in VASP, with core levels and Bader charges (160 atoms): 369 s on 16 vCPUs (AMD EPYC).", "r²SCAN single point in VASP, and its Bader charges in critic2, 2 runs (158 to 160 atoms): 138 to 228 s each on 16 vCPUs (AMD EPYC).", "r²SCAN single points without a core hole and with each, in VASP, from a semilocal warm-up, 3 runs (158 to 160 atoms): 365 to 752 s each on 16 vCPUs (AMD EPYC).", "HSE06 single point without a core hole, in VASP, from a semilocal warm-up, 2 runs (158 to 160 atoms): 422 to 651 s each on 16 vCPUs (AMD EPYC).", "HSE06 single point with a core hole, in VASP, from a semilocal warm-up, 7 runs (158 to 160 atoms): 397 to 958 s each on 16 vCPUs (AMD EPYC).", "PBEsol single points without a core hole and with each, in VASP, from a semilocal warm-up, 3 runs (158 to 160 atoms): 169 to 249 s each on 16 vCPUs (AMD EPYC).", "PBEsol single point without a core hole, in VASP, from a semilocal warm-up (160 atoms): 72 s on 16 vCPUs (AMD EPYC)."]}